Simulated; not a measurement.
{"formula": "Cu2AmO2(PO4)2", "space_group": "C2/m", "property": "magnetic ground state among collinear orders", "method": {"name": "r²SCAN", "program": "dft", "known_error": "On compounds of Ce, Yb and the actinides in our tests, it told rightly whether a magnet has a net moment or is an antiferromagnet in 29 of 41, and gave moments to 30 of 43 that have no magnetic order."}, "notes": ["The moments are spins alone, and a site's is that within a sphere whose radius is about 0.4 of its atom's shortest bond.", "A label such as O1 counts that element's sites, in the structure's order.", "The values with spin–orbit coupling rest on a further run, with no atom moved and the spins started along c. All the others leave it out.", "Nearly all the compounds of Am from which the hull is built are copies of like elements' compounds, so a missing competing phase is likelier than usual.", "A partly filled 5f shell has several states in r²SCAN, and a calculation can end in one that is up to 0.1 eV per atom above the lowest, with another gap and another ranking of the magnetic orders. In our tests against measurement, r²SCAN bound trivalent americium too weakly, by about 0.8 eV for each Am atom, and tetravalent by 0.4. So it can make americium divalent where it really isn't.", "The moments on americium are the spins alone, without the orbital moment. In trivalent americium, the usual kind, the orbital moment cancels the spin, so americium may really have no moment.", "r²SCAN puts the filled 5f levels of americium too high and the empty ones too low, so the real gap may be much wider than r²SCAN's, as it was by 1.5 to 2 eV in our tests of three dioxides."], "caution": "Some of these results are doubtful; see the notes after them.", "values": {"magnetic_order": "antiferromagnetic", "kind_of_order_is_decided_in_this_method": true, "net_moment_μB_per_formula_unit": 0.0, "site_moments_μB": {"Cu": [0.69, -0.69], "Am": [2.61, -2.61], "O1": [0.17, -0.17]}, "with_spin_orbit": {"sizes_of_spin_moments_μB": {"Cu": 0.69, "Am": 2.46, "O": {"from": 0.0, "to": 0.16}}}, "without_it_on_the_same_k_points": {"sizes_of_spin_moments_μB": {"Cu": 0.69, "Am": 2.61, "O": {"from": 0.0, "to": 0.17}}}, "list_of_orders": [{"order": "the ground state's order (spins opposed in all of the Cu–Cu pairs at 2.91 Å, half of the Am–Cu pairs at 4.00 Å, all of the Cu–Cu pairs at 5.01 Å and all at 6.98 Å)", "energy_meV_per_magnetic_atom": -14.7}, {"order": "spins opposed in half of the Cu–Cu pairs at 2.91 Å, 3/4 of the Am–Cu pairs at 4.00 Å, all of the Cu–Cu pairs at 5.01 Å and half at 6.98 Å", "energy_meV_per_magnetic_atom": -13.0}, {"order": "spins opposed in none of the Cu–Cu pairs at 2.91 Å, all of the Am–Cu pairs at 4.00 Å, all of the Cu–Cu pairs at 5.01 Å and all at 6.98 Å", "energy_meV_per_magnetic_atom": -12.0}, {"order": "Am opposed to Cu (spins opposed in none of the Cu–Cu pairs at 2.91 Å, all of the Am–Cu pairs at 4.00 Å, none of the Cu–Cu pairs at 5.01 Å and none at 6.98 Å)", "energy_meV_per_magnetic_atom": -3.5}, {"order": "parallel spins", "energy_meV_per_magnetic_atom": 0}]}, "structure": {"cell": {"a": 13.934, "b": 5.825, "c": 5.008, "beta": 105.33}, "sites": [["Cu", "4e", 0.25, 0.25, 0], ["Am", "2c", 0, 0, 0.5], ["P", "4i", 0.3476, 0, 0.5732], ["O", "4i", 0.0809, 0, 0.8322], ["O", "4i", 0.2797, 0, 0.2671], ["O", "4i", 0.2756, 0, 0.7674], ["O", "8j", 0.0924, 0.2815, 0.3745]], "relaxed_in": "r²SCAN", "starting_structure": "a guess, made by putting other elements into another crystal's structure, with its cell estimated from like compounds, by learned potentials and a fit to DFT's volumes"}, "ground_state": {"method": "r²SCAN", "program": "dft", "energy_above_hull_meV_per_atom": 32}, "notes_on_the_results": {"notes": ["By their coarse meshes of k-points, the list's energies can be several meV off.", "Spins are opposed in all of the Cu–Cu pairs at 2.91 Å and in half of the Am–Cu pairs at 3.99 Å.", "This is the lowest state found from 12 collinear starts. The list's distances and energies, per Cu or Am atom, are from rougher runs with fewer k-points, on the structure relaxed from parallel spins. With the two compared states relaxed and with the full k-points, this state lies 15.2 meV per Cu or Am atom below parallel spins. The list leaves out further states, from −8.2 up."]}}